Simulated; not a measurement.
{"formula": "Ba2In3Bi5", "space_group": "Ibam", "property": "orbital make-up of the electronic states", "method": {"name": "r²SCAN+rVV10, with Löwdin's projections of the states", "program": "our DFT code", "known_error": "In our tests on 61 crystals, our DFT code and VASP agreed within 0.05 eV on a centre and 1 point on a share nine times in ten, but another choice of orbitals often changes a share by 10 to 60% of itself, and typically moves a centre by 0.1 eV, or by 0.3 for an early metal's d and 0.7 for a metal's p."}, "notes": ["Our DFT code projects the states on free atoms' orbitals, made orthogonal by Löwdin's method, and our own script averages over energy, so counts and shares are approximate.", "A shell's centre is the mean energy of the middle 80% of its filled states, over all its element's atoms, and its marks are the means around their 10% and 90% points. Its count includes its share of the bonds, so a formally empty shell has one too.", "Energies are from the Fermi level, and states are counted down to −17 eV. A shell may have gaps between its marks, so its centre is a mean and needn't be a level. Weight in a distant band can pull a mark far out, and the centre too.", "Densities of states are of both spins, and are converged to about 5%, except beside narrow peaks and in dips. Those at the Fermi level are averaged over about 0.1 eV, so beside a steep edge they take in its tail.", "The rest of the states lies in shells that aren't named, such as most elements' outer s, or in no orbital, as between the atoms. Most metals' empty p shells aren't projected on, so their neighbours' counts and shares take in part of that weight.", "The empty d shell of Ba is projected on for the shares, and not for the counts.", "The d shell of Ba is wide enough to take in part of the neighbours' states, so its weight at the Fermi level can be too high.", "These states are calculated without spin–orbit coupling, which would split Ba 5p, Bi 6p and In 5p."], "structure": {"cell": {"a": 10.471, "b": 15.329, "c": 8.837}, "sites": [["Ba", "8j", 0.247, 0.1353, 0], ["In", "4a", 0, 0, 0.25], ["In", "8j", 0.1126, 0.3821, 0], ["Bi", "4b", 0.5, 0, 0.25], ["Bi", "8g", 0, 0.2723, 0.25], ["Bi", "8j", 0.1091, 0.8866, 0]], "relaxed_in": "r²SCAN+rVV10", "starting_structure": "a calculated one from the Alexandria database"}, "values": {"filled_shells": {"Ba 5p": {"electrons_per_atom": 6.0, "centre_eV": -14.57, "lower_mark_eV": -14.6, "upper_mark_eV": -14.5}, "In 5s": {"electrons_per_atom": 1.3, "centre_eV": -5.57, "lower_mark_eV": -9.4, "upper_mark_eV": -2.0}, "In 5p": {"electrons_per_atom": 2.0, "centre_eV": null, "lower_mark_eV": null, "upper_mark_eV": -0.7}, "Bi 6s": {"electrons_per_atom": 1.8, "centre_eV": -10.87, "lower_mark_eV": -12.0, "upper_mark_eV": -6.0}, "Bi 6p": {"electrons_per_atom": 3.5, "centre_eV": -2.57, "lower_mark_eV": -5.8, "upper_mark_eV": -0.7}}, "states_at_the_fermi_level_per_eV_per_atom": 0.34, "mean_states_per_eV_per_atom_in_ranges_from_the_fermi_level": {"−1.5 to 0 eV": 0.49, "−0.3 to 0 eV": 0.33, "0 to 0.3 eV": 0.33, "0 to 1.5 eV": 0.47}, "shares_at_the_fermi_level_percent": {"Bi 6p": 50, "In 5p": 16, "Ba 5d": 14, "In 5s": 10, "Bi 6s": 5, "the rest": 5}, "states_at_the_fermi_level_per_eV_per_atom_of_its_element": {"Ba 5d": 0.24, "In 5s": 0.11, "In 5p": 0.18, "Bi 6s": 0.037, "Bi 6p": 0.33}}, "ground_state": {"method": "r²SCAN+rVV10", "program": "our DFT code", "energy_above_hull_meV_per_atom": 93, "magnetic_order": "none"}, "notes_on_the_results": {"notes": ["Part of In 5p lies far down, among the s bands, which pull its lower mark down to −11.4 eV, and can pull its centre too, which comes out at −3.72 eV, so neither is given as a value.", "Within 1.5 eV of the Fermi level the density of states, per eV and atom and averaged over about 0.1 eV, is highest (0.64) at the upper end of that range. Within 1.5 eV of the Fermi level it is lowest (0.30) at −0.25 eV."]}, "run_times": {"this_property": ["Our DFT code, r²SCAN+rVV10 single point with density of states, 2 runs (20 atoms, 6×6×6 k-mesh, 10×10×10 k-mesh for the density of states): 4.2 to 5.3 min each on 16 vCPUs (Intel Xeon).", "Of these, the runs added for the analysis of the shells (methods run: r²SCAN+rVV10) used 85 vCPU-minutes.", "Of these, the runs added for the analysis of the Fermi level (methods run: r²SCAN+rVV10) used 67 vCPU-minutes.", "A calculation may also rest on runs that weren't added for it."]}}